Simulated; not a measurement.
{"formula": "FrK2Yb(PO4)2", "space_group": "P-3m1", "property": "refractive index and optical absorption", "method": {"name": "r²SCAN by independent particles, moved to HSE06's gap, without excitons, local fields, phonons or spin–orbit coupling", "program": "dft", "known_error": "We have no test on compounds of ytterbium, and in our tests on 54 other crystals with direct gaps over 1.2 eV, it missed the refractive index measured below the gap by 3% on average."}, "notes": ["Spin–orbit coupling, which is left out, splits a partly filled f shell, and may change the gap and this spectrum markedly.", "The onsets share the error of HSE06's gap. We have no test on such magnets, and in our tests on 44 magnetic insulators of 3d metals HSE06 missed the measured gap by 0.7 eV on average.", "The remaining notes are on the crystal's structure and ground state.", "Nearly all the compounds of Fr from which the hull is built are copies of like elements' compounds, so a missing competing phase is likelier than usual.", "r²SCAN binds trivalent Yb too weakly, by about 0.6 eV for each Yb atom beyond its usual error, and divalent YbCl₂ by 0.4, in our tests against measurement. It also puts Yb's filled 4f levels too high, which narrows the gap of a compound of divalent Yb or closes it.", "Beside the open 4f shell of trivalent Ce, Eu or Yb, the gap in r²SCAN usually opens at the 4f levels, and was 4 to 8 times too narrow in our tests on five oxides.", "With spin–orbit coupling a gap in r²SCAN is usually too narrow, so it needn't be nearer the real one than the gap without.", "r²SCAN can choose the wrong magnetic order, or give one to a crystal that really has none."], "caution": "Some of these results are doubtful; see the notes after them.", "values": {"refractive_index_at_long_wavelengths": 1.6, "electronic_permittivity": 2.56, "refractive_index_at_589_nm": 1.61, "birefringence_at_long_wavelengths": 0.001, "birefringence_at_589_nm": 0.0, "abbe_number": 60, "onset_of_direct_absorption_at_1_per_μm_eV": 4.41, "onset_above_band_gap_eV": 0.0, "onset_of_direct_absorption_at_10_per_μm_eV": 4.49, "direct_absorption_at_589_nm_per_μm": 0, "efficiency_of_an_ideal_solar_cell_0.5_μm_thick_by_direct_absorption_percent": 0.0}, "structure": {"cell": {"a": 5.648, "c": 8.009}, "sites": [["Fr", "1a", 0, 0, 0], ["K", "2d", "1/3", "2/3", 0.2541], ["Yb", "1b", 0, 0, 0.5], ["P", "2d", "1/3", "2/3", 0.7258], ["O", "2d", "1/3", "2/3", 0.9148], ["O", "6i", 0.1847, 0.8153, 0.6582]], "relaxed_in": "r²SCAN", "starting_structure": "a guess, made by putting other elements into another crystal's structure, with its cell estimated from like compounds, by learned potentials and a fit to DFT's volumes"}, "ground_state": {"method": "r²SCAN", "program": "dft", "energy_above_hull_meV_per_atom": 0, "magnetic_order": "ferromagnetic", "kind_of_order_is_decided_in_this_method": false}, "notes_on_the_results": {"notes": ["The shift to HSE06's gap, of 3.41 eV, is probably set by d or f levels. It would then be false for the other transitions, and this spectrum far from the real one.", "Every transition is moved up by 3.41 eV, which makes the least direct gap 4.41 eV, as in HSE06. That is also its band gap.", "The transition across r²SCAN's least direct gap, at L, is forbidden or nearly so: its Kane energy 2|p|²/m is under 0.01 eV. No transition at that point up to 3.0 eV higher has a mean Kane energy of 1 eV. But absorption is strong just above that gap, so the transition across the least direct gap doesn't describe the edge.", "The polarisations' onsets lie close together: their spread, from where one reaches 1 per μm to where all do, is 0.03 eV.", "Up to 11 eV, the mean ε₂, smoothed by 0.1 eV, has a peak of 0.68 at 4.6 eV.", "The shift exceeds the gap that it corrects, so the strength of the absorption near the edge is uncertain. Where that absorption is strong, the index is uncertain too, even at long wavelengths. In a magnet one shift for all transitions is crude, and those within an ion's own shell, which colour many such crystals, are missing. r²SCAN misplaces the f levels of Yb, so the transitions from or to them are unreliable.", "The remaining notes are on the crystal's structure and ground state.", "The magnetic order is undecided, since the lowest states are too close to rank with confidence.", "The gap depends on the order: in r²SCAN and on the same k-points, another state, with opposed spins and no net moment, has a gap that is 0.08 eV wider."]}, "run_times": {"this_property": ["HSE06 single point with band energies (14 atoms, 36 k-points, bands at 3 k-points, spin-polarised): 2.7 min on 16 vCPUs (Intel Xeon).", "r²SCAN single point with independent-particle optics, 2 runs (14 atoms, 288 k-points, spin-polarised): 39 s (1 k-point for the optics, 24 empty bands) and 2.8 min (51 empty bands, k·p interpolation between the k-points) on 16 vCPUs (AMD EPYC).", "Together these used 98 vCPU-minutes."]}}